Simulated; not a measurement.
{"formula": "La12SnSi6", "space_group": "Im-3", "property": "orbital make-up of the electronic states", "method": {"name": "r²SCAN, with Löwdin's projections of the states", "program": "our DFT code", "known_error": "In our tests on 61 crystals, our DFT code and VASP agreed within 0.05 eV on a centre and 1 point on a share nine times in ten, but another choice of orbitals often changes a share by 10 to 60% of itself, and typically moves a centre by 0.1 eV, or by 0.3 for an early metal's d and 0.7 for a metal's p."}, "notes": ["Our DFT code projects the states on free atoms' orbitals, made orthogonal by Löwdin's method, and our own script averages over energy, so counts and shares are approximate.", "A shell's centre is the mean energy of the middle 80% of its filled states, over all its element's atoms, and its marks are the means around their 10% and 90% points. Its count includes its share of the bonds, so a formally empty shell has one too.", "Energies are from the Fermi level, and states are counted down to −12 eV, or −17 for La 5d, Sn 5s, Sn 5p and Si 3p. A shell may have gaps between its marks, so its centre is a mean and needn't be a level. Weight in a distant band can pull a mark far out, and the centre too.", "Densities of states are of both spins, and are converged to about 5%, except beside narrow peaks and in dips. Those at the Fermi level are averaged over about 0.1 eV, so beside a steep edge they take in its tail.", "The rest of the states lies in shells that aren't named, such as most elements' outer s, or in no orbital, as between the atoms. Most metals' empty p shells aren't projected on, so their neighbours' counts and shares take in part of that weight.", "The d shell of La is wide enough to take in part of the neighbours' states, so its weight in the filled states and at the Fermi level can be too high.", "The f shell of La is empty in the free atom, so its count is mixed in from other states, and its weight in the filled states and at the Fermi level depends much on the projection.", "These states are calculated without spin–orbit coupling, which would split Sn 5p."], "structure": {"cell": {"a": 10.53}, "sites": [["La", "24g", 0, 0.1895, 0.298], ["Sn", "2a", 0, 0, 0], ["Si", "12e", 0.1112, 0, 0.5]], "relaxed_in": "r²SCAN", "starting_structure": "a calculated one from the Alexandria database"}, "values": {"filled_shells": {"La 5d": {"electrons_per_atom": 2.2, "centre_eV": -1.59, "lower_mark_eV": -4.8, "upper_mark_eV": -0.4}, "La 4f": {"electrons_per_atom": 0.1, "centre_eV": -1.47, "lower_mark_eV": -4.0, "upper_mark_eV": -0.3}, "Sn 5s": {"electrons_per_atom": 1.4, "centre_eV": -7.15, "lower_mark_eV": -7.2, "upper_mark_eV": -6.3}, "Sn 5p": {"electrons_per_atom": 3.2, "centre_eV": -1.74, "lower_mark_eV": -2.7, "upper_mark_eV": -1.0}, "Si 3p": {"electrons_per_atom": 2.8, "centre_eV": -2.33, "lower_mark_eV": -4.5, "upper_mark_eV": -1.1}}, "states_at_the_fermi_level_per_eV_per_atom": 0.59, "mean_states_per_eV_per_atom_in_ranges_from_the_fermi_level": {"−1.5 to 0 eV": 0.72, "−0.3 to 0 eV": 0.38, "0 to 0.3 eV": 1.15, "0 to 1.5 eV": 1.47}, "shares_at_the_fermi_level_percent": {"La 5d": 82, "La 4f": 7, "Si 3p": 4, "the rest": 7}, "states_at_the_fermi_level_per_eV_per_atom_of_its_element": {"La 5d": 0.77, "La 4f": 0.064, "Sn 5s": 0.011, "Sn 5p": 0.028, "Si 3p": 0.083}}, "ground_state": {"method": "r²SCAN", "program": "our DFT code", "energy_above_hull_meV_per_atom": 53, "magnetic_order": "none"}, "notes_on_the_results": {"notes": ["Within 1.5 eV of the Fermi level the density of states, per eV and atom and averaged over about 0.1 eV, is highest (2.88) at the upper end of that range. Within 1.5 eV of the Fermi level it is lowest (0.33) at −0.25 eV."]}, "run_times": {"this_property": ["Our DFT code, r²SCAN single point with density of states (19 atoms, 5×5×5 k-mesh, 9×9×9 k-mesh for the density of states): 42 s on 16 vCPUs (AMD EPYC)."]}}